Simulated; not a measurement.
{"formula": "La5Ti4O15", "space_group": "P2_1/c", "property": "band gap and magnetic moments under pressure", "method": {"name": "r²SCAN+U (U = 1.4 eV on Ti), from cells of slightly less and more volume with the shape and atoms relaxed, at 0 K", "program": "dft", "known_error": "In our tests of r²SCAN on nine mostly stiff crystals without moments, the gap's dE/d ln V was on average 1.0 eV from the measured one and its dE/dP 7 meV per GPa, though a soft crystal's error per GPa can be many times that, and those tests say nothing of a magnet's slopes."}, "notes": ["The remaining notes are on the crystal's structure and ground state.", "A real form can lie above another if it is made at high pressure or temperature. DFT can also misrank two forms, as r²SCAN puts rutile above anatase, and hcp Co above bcc.", "r²SCAN+U can choose the wrong magnetic order, or give one to a crystal that really has none.", "A U can give moments to a compound with one d electron that really has none, as it does the metal SrVO₃, and VO₂, whose ions really pair."], "caution": "Some of these results are doubtful; see the notes after them.", "values": {"gap_slope_with_pressure_meV_per_GPa": null, "gap_slope_with_log_volume_eV": null, "least_direct_gap_slope_with_log_volume_eV": 0.58, "log_moment_slope_with_log_volume": 0.4, "hydrostatic_bulk_modulus_GPa": 159}, "structure": {"cell": {"a": 9.61, "b": 5.522, "c": 22.304, "beta": 90.04}, "sites": [["La", "4e", 0.071, 0.2466, 0.2897], ["La", "4e", 0.0865, 0.2469, 0.6089], ["La", "4e", 0.2501, 0.7402, 0.4975], ["La", "4e", 0.4045, 0.2453, 0.7172], ["La", "4e", 0.4182, 0.2458, 0.3918], ["Ti", "4e", 0.0825, 0.249, 0.4485], ["Ti", "4e", 0.2504, 0.7457, 0.342], ["Ti", "4e", 0.2532, 0.7461, 0.6581], ["Ti", "4e", 0.4177, 0.2484, 0.051], ["O", "2a", 0, 0, 0], ["O", "2b", 0.5, 0, 0], ["O", "2c", 0, 0, 0.5], ["O", "2d", 0.5, 0, 0.5], ["O", "4e", 0.0774, 0.7073, 0.8025], ["O", "4e", 0.0855, 0.7188, 0.1024], ["O", "4e", 0.1429, 0.5432, 0.4032], ["O", "4e", 0.1571, 0.0066, 0.197], ["O", "4e", 0.1785, 0.0094, 0.6994], ["O", "4e", 0.1828, 0.032, 0.3958], ["O", "4e", 0.2508, 0.2492, 0.4994], ["O", "4e", 0.3005, 0.0503, 0.8063], ["O", "4e", 0.3171, 0.5173, 0.5933], ["O", "4e", 0.3522, 0.0102, 0.6069], ["O", "4e", 0.369, 0.5329, 0.805], ["O", "4e", 0.4036, 0.7052, 0.4035], ["O", "4e", 0.4259, 0.6922, 0.696]], "relaxed_in": "r²SCAN+U (U = 1.4 eV on Ti)", "starting_structure": "a measured one from the Crystallography Open Database"}, "ground_state": {"method": "r²SCAN+U", "program": "dft", "energy_above_hull_meV_per_atom": 43, "band_gap_eV": 0.24, "magnetic_order": "ferromagnetic", "kind_of_order_is_decided_in_this_method": false}, "notes_on_the_results": {"notes": ["With 1% less and more volume (steps of 0.01 in ln V), and the shape and atoms relaxed, in the same magnetic order, the pressure changes by +1.63 and −1.55 GPa, which is a bulk modulus of 159 GPa. Each 1% of volume changes a by 0.30%, b by 0.26% and c by 0.45%, and the angles too.", "The r²SCAN+U gap changes by −34 meV when squeezed and by +17 meV when stretched. Those make no single slope, as the bottom of the conduction bands moves to another k-point when squeezed. The squeezed side alone gives a dE/d ln V of 3.35 eV and the stretched side 1.70, and neither counts as a result.", "The least direct gap changes by −6 meV when squeezed and by +6 meV when stretched, so its dE/d ln V is 0.58 eV and its dE/dP is −3.6 meV per GPa.", "The integral of the spin density's size, which is 0.05 μB per atom, changes by −0.42% when squeezed and by +0.38% when stretched, so d ln m/d ln V is 0.40. The net moment doesn't change.", "A slope of under 1 eV in the volume is within the method's error, so even its sign is unsure.", "The remaining notes are on the crystal's structure and ground state.", "The crystal's relaxation began in space group P-3c1 with 48 atoms in the primitive cell, and didn't keep that symmetry.", "Another structure of this formula, one built by analogy with a form of BaLa₄Ti₄O₁₅, in space group P2_1/c too but with its atoms arranged differently, lies 37 meV per atom below the crystal."]}, "run_times": {"this_property": ["r²SCAN+U relaxation in a fixed cell, 9 runs (96 atoms, 36 k-points, spin-polarised): from 8.4 min (5 steps) to 19 min (7 steps) on 16 vCPUs (AMD EPYC), summing to 1.8 h.", "r²SCAN+U single point with band energies, 3 runs (96 atoms, 36 k-points, bands at 44 k-points, spin-polarised): 4.9 to 5.7 min each on 16 vCPUs (AMD EPYC), summing to 16 min.", "Together these used 34 vCPU-hours."]}}